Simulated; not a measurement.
{"formula": "In7RhGeO8", "space_group": "F-43m", "property": "electric field gradients and quadrupole couplings", "method": {"name": "r²SCAN", "program": "dft", "known_error": "In our tests on 74 crystals, 83 quadrupole couplings of various elements lay typically 10% from the measured ones, and within 25% four times in five, though small ones can be far off."}, "notes": ["The gradients are for atoms at rest. Vzz is the tensor's principal value of largest size. A coupling is the size of eQVzz/h, for the isotope's tabulated quadrupole moment Q (Stone, IAEA, INDC(NDS)-0833, 2021). A site's number counts its element's sites in the structure's order.", "Spin–orbit coupling is left out, which can move the gradients at and beside In. In our tests it moved some heavy elements' by next to nothing, and Bi's in Bi₂Se₃ by over half.", "The remaining notes are on the crystal's structure and ground state.", "The gap of an oxide of Zn, Cd, In or tetravalent Sn in r²SCAN is often half the real one."], "caution": "Some of these results are doubtful; see the notes after them.", "values": {"sites": {"In1": {"Vzz_1e21_V_per_m2": 0.0}, "In2": {"Vzz_1e21_V_per_m2": -15.5, "asymmetry": 0.5, "Vzz_axis": "along ⟨100⟩", "isotope": "115In", "quadrupole_coupling_size_MHz": 290, "highest_NQR_line_MHz": 47.3}, "Rh": {"Vzz_1e21_V_per_m2": 0.0}, "Ge": {"Vzz_1e21_V_per_m2": 0.0}, "O1": {"Vzz_1e21_V_per_m2": 8.44, "asymmetry": 0.0, "isotope": "17O", "quadrupole_coupling_size_MHz": 5.22, "highest_NQR_line_MHz": 1.57}, "O2": {"Vzz_1e21_V_per_m2": 4.97, "asymmetry": 0.0, "isotope": "17O", "quadrupole_coupling_size_MHz": 3.07, "highest_NQR_line_MHz": 0.922}}}, "structure": {"cell": {"a": 10.143}, "sites": [["In", "4a", 0, 0, 0], ["In", "24g", 0.4994, 0.25, 0.25], ["Rh", "4c", 0.25, 0.25, 0.25], ["Ge", "4b", 0.5, 0.5, 0.5], ["O", "16e", 0.6012, 0.6012, 0.6012], ["O", "16e", 0.8796, 0.8796, 0.8796]], "relaxed_in": "r²SCAN", "starting_structure": "a guess, made by putting other elements into another crystal's structure, and relaxing or resizing it with learned potentials"}, "ground_state": {"method": "r²SCAN", "program": "dft", "energy_above_hull_meV_per_atom": 0, "magnetic_order": "none"}, "notes_on_the_results": {"notes": ["By Löwdin's projections, In2's p orbital along the axis of Vzz holds 0.57 electrons, and the two across it 0.40 each on average. These counts move charge from anions to cations, so they compare only between sites with like neighbours, and to about 0.03 electron. In our tests an imbalance of under 0.2 electron followed the gradient poorly."]}, "run_times": {"this_property": ["r²SCAN single point with electric field gradients (17 atoms, 6×6×6 k-mesh): 11 s on 4 vCPUs (AMD EPYC).", "r²SCAN single point (17 atoms, 6×6×6 k-mesh): 17 s on 4 vCPUs (AMD EPYC).", "Together these used 1.9 vCPU-minutes."]}}